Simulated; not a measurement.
{"formula": "Li2CuSbS4", "space_group": "I-42m", "property": "effective masses", "method": {"name": "r²SCAN without spin–orbit coupling or phonons, as the bare bands' conductivity masses, averaged over each edge's carriers at 300 K", "program": "The DFT code and BoltzTraP2 26.3.1"}, "notes": ["A carrier's mass is the harmonic mean over directions.", "The distance to the next band is the least at one k-point, among the states within 0.1 eV of the edge.", "Coordinates of k are in the reciprocal axes of the conventional cell.", "The remaining notes are on the crystal's structure and ground state.", "r²SCAN puts Cu's and Ag's filled d levels too high, so such a compound's gap is typically 0.6 to 1.1 eV too narrow, and can close."], "caution": "Some of these results are doubtful; see the notes after them.", "structure": {"cell": {"a": 5.409, "c": 11.281}, "sites": [["Li", "4d", 0, 0.5, 0.25], ["Cu", "2a", 0, 0, 0], ["Sb", "2b", 0, 0, 0.5], ["S", "8i", 0.245, 0.245, 0.1206]], "relaxed_in": "r²SCAN", "starting_structure": "a calculated one from the Alexandria database"}, "values": {"electron_mass_mₑ": 0.51, "electron_masses_by_direction_mₑ": {"in the ab plane": 0.44, "along c": 0.76}, "electron_density_of_states_mass_mₑ": 0.83, "effective_density_of_conduction_states_at_300_K_per_cm3": 1.9e+19, "conduction_bottom_at": "zone-boundary point k = (0.5, 0.5, 0)", "distance_to_the_next_conduction_band_eV": 1.15, "hole_mass_mₑ": 1.5, "hole_masses_by_direction_mₑ": {"in the ab plane": 1.2, "along c": 2.5}, "hole_density_of_states_mass_mₑ": 3.2, "effective_density_of_valence_states_at_300_K_per_cm3": 1.4e+20, "valence_top_at": "Γ", "distance_to_the_next_valence_band_eV": 0.0}, "ground_state": {"method": "r²SCAN", "program": "dft", "energy_above_hull_meV_per_atom": 21, "magnetic_order": "none"}, "notes_on_the_results": {"notes": ["The gap of these bands, 1.04 eV, is well under HSE06's with spin–orbit coupling, 1.91, so their edges may be other states than the real ones, or have other shapes."], "on_the_method": {"known_error": "These bands' gap is far from HSE06's, which our tests don't cover, and a light band's mass can then be off by a factor of two or more."}}, "run_times": {"this_property": ["r²SCAN single point with band energies (8 atoms, 75 k-points, bands at 46 k-points): 6 s on 4 vCPUs (AMD EPYC).", "r²SCAN single point with band energies, 5 runs (8 atoms, 75 k-points): from 6 s (bands at 225 k-points) to 21 s (bands at 260 k-points) on 16 vCPUs, summing to 56 s.", "BoltzTraP2, band interpolation and Boltzmann transport (8 atoms, 5 bands, 749 irreducible k-points): 32 s on 4 vCPUs (Intel Xeon).", "Together these used 17 vCPU-minutes."]}}